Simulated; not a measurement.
{"material": "amorphous Ge₃₃Sb₂₀Se₄₇", "family": "infrared chalcogenide glasses", "design": {"base": "Se", "second": "Sb", "second_percent": 20, "third": "Ge", "third_percent": 33, "fourth": null, "fourth_percent": 0}, "nominal_atomic_percent": {"Ge": 33.0, "Sb": 20.0, "Se": 47.0}, "method": "One cell of this glass, which learned potentials quenched from the melt and DFT then relaxed. One cell's values scatter about the glass's. The melts were cooled under a load, which was chosen to bring six trial glasses near their measured densities. So fast a quench leaves more disorder than a real glass has, and the composition may really crystallise or unmix. VASP then calculated the cells in r²SCAN+rVV10 at one k-point, without spin. A cell counts as relaxed if no force is over 0.15 eV/Å. A learned potential proposes how the ions follow a strain or a field, and directions in which it slides are pinned. That can leave one cell's modulus a fifth too high. The moduli are Voigt's averages, an upper bound. Neighbours are counted within 0.4 Å of the sum of their covalent radii but not across four-membered rings, and their means are over the atoms. The mean bond length averages each kind of bond's median. The formation energy is from the elements' crystals and molecules, whose runs had their own cutoff and k-meshes, with no correction. The electrons' responses are plain r²SCAN's. The spectrum is of independent electrons on a finer mesh, with the empty bands raised by HSE06's shift. Tauc's line is fitted where α is 100,000 to 400,000 per cm. The index is at 1550 nm, from that spectrum alone. The index leaves out the defects' absorption, below the Tauc gap or under 0.25 eV in r²SCAN. A nearly gapless cell's index can be a fifth from the others'.", "check_against_measurements": {"summary": "Against measurements on chalcogenide films and glasses, this method's mean error, and its root-mean-square error in a change, were: density 3% low and 4% (32 cases, and 1 with no value); Young's modulus 14% low and 20% (32 cases); index 7% high and 11% (18 cases); dielectric constant κ 4% high and 24% (8 cases, and 2 with no value); Tauc gap 22% low and 29% (27 cases). Over amorphous materials of all sorts, they were 1% high and 2% for 50 bond lengths, and 1% high and 13% for 53 coordination numbers. Between like materials the Tauc gap did no better than predicting no change. There were too few cases to judge dielectric constant κ. No formation energy or thermal conductivity was compared.", "properties": {"density": {"bar": "met", "least_change_taken_as_resolved": "10%"}, "Young's modulus": {"bar": "missed, with an error in a change of 20%, against a bar of 13% and 44% for predicting no change", "least_change_taken_as_resolved": "22%"}, "refractive index": {"bar": "missed, with an error in a change of 11%, against a bar of 3.5% and 22% for predicting no change", "least_change_taken_as_resolved": "13%"}, "mean bond length": {"bar": "missed, with an error in a change of 2.7% among films, against a bar of 2% and 22% for predicting no change", "least_change_taken_as_resolved": "4%"}, "mean coordination number": {"bar": "missed, with an error in a change of 13% (15% among films), against a bar of 10% and 69% for predicting no change", "least_change_taken_as_resolved": "17%"}}, "failed": {"Tauc gap, between like materials": "an error in a change of 29%, against a bar of 9% and 24% for predicting no change"}}, "atoms_in_the_cell": {"Ge": 33, "Sb": 20, "Se": 47}, "density_g_per_cm3": 5.179, "youngs_modulus_gpa": 27.701, "mean_coordination": 2.9, "mean_bond_length_angstrom": 2.585, "formation_energy_ev_per_atom": -0.102, "bulk_modulus_gpa": 19.841, "shear_modulus_gpa": 10.929, "failures": [], "structure_from_the_learned_potential": {"cubic_cell_side_angstrom": 14.066, "positions_angstrom": {"Ge": [[10.628, 0.606, 5.199], [5.785, 12.396, 10.281], [9.765, 11.048, 12.128], [1.171, 9.131, 8.14], [13.784, 4.467, 3.491], [4.755, 3.827, 3.644], [8.637, 4.089, 9.537], [13.352, 5.354, 11.548], [12.072, 11.236, 5.779], [0.001, 12.768, 8.876], [1.906, 6.725, 4.935], [2.771, 2.09, 5.951], [8.983, 10.147, 1.376], [4.521, 11.368, 2.977], [6.226, 1.34, 6.053], [6.522, 5.764, 12.844], [3.249, 0.355, 8.995], [12.376, 12.988, 13.234], [0.385, 10.683, 6.294], [9.531, 8.987, 5.037], [13.668, 1.136, 8.946], [7.136, 13.077, 7.243], [12.751, 1.486, 1.882], [3.165, 5.062, 12.608], [11.943, 11.3, 9.291], [10.013, 12.403, 2.114], [2.579, 3.999, 2.067], [11.954, 7.24, 12.217], [12.487, 4.348, 9.497], [0.399, 11.221, 2.498], [12.123, 11.868, 3.352], [6.641, 1.696, 10.565], [3.846, 10.989, 13.707]], "Sb": [[7.266, 7.605, 8.148], [1.53, 8.807, 12.409], [2.385, 13.959, 0.903], [10.278, 3.199, 5.948], [9.42, 6.998, 11.386], [4.444, 5.277, 9.033], [7.633, 6.24, 3.661], [11.542, 1.975, 10.317], [2.778, 10.153, 10.156], [5.41, 8.863, 6.288], [7.479, 10.653, 5.282], [8.495, 2.187, 2.266], [6.233, 1.988, 0.469], [7.57, 3.431, 4.707], [1.017, 11.575, 13.805], [13.033, 9.392, 11.166], [0.519, 4.208, 7.748], [10.009, 5.855, 1.004], [6.006, 10.314, 11.97], [13.096, 3.808, 13.679]], "Se": [[7.819, 13.538, 9.675], [10.632, 8.978, 2.96], [6.873, 10.229, 2.82], [10.72, 0.152, 0.647], [6.933, 4.476, 0.946], [9.246, 2.151, 8.099], [1.583, 6.124, 11.067], [1.621, 12.482, 10.692], [10.913, 13.014, 6.992], [11.63, 3.587, 2.896], [13.607, 5.756, 5.487], [4.603, 0.261, 11.212], [11.161, 9.259, 6.691], [8.794, 13.858, 3.773], [4.846, 12.92, 0.896], [2.495, 7.34, 7.33], [6.852, 5.013, 7.817], [3.352, 4.517, 5.577], [13.39, 7.927, 9.031], [1.156, 9.671, 4.264], [10.578, 5.656, 8.824], [13.479, 2.074, 6.742], [12.182, 7.242, 0.508], [7.899, 1.482, 12.659], [9.297, 9.475, 10.404], [2.293, 3.198, 13.812], [10.468, 4.169, 13.117], [1.362, 12.763, 6.866], [4.733, 3.838, 11.241], [4.339, 6.716, 13.772], [9.045, 6.754, 5.759], [10.955, 12.875, 11.039], [5.331, 7.508, 10.068], [4.51, 1.287, 4.196], [1.532, 2.336, 9.762], [4.719, 2.183, 7.791], [12.704, 0.142, 4.049], [8.336, 7.577, 13.818], [4.961, 12.069, 8.052], [1.75, 13.109, 3.223], [3.708, 9.544, 1.549], [5.298, 7.127, 4.35], [0.988, 5.859, 2.019], [13.25, 1.551, 12.374], [11.419, 10.571, 13.766], [7.77, 11.868, 13.161], [1.079, 2.502, 3.362]]}}, "structure_relaxed_by_dft": {"cubic_cell_side_angstrom": 13.992, "positions_angstrom": {"Ge": [[10.646, 0.74, 5.198], [5.865, 12.26, 10.326], [9.74, 11.025, 12.156], [1.354, 8.966, 8.156], [13.879, 4.209, 3.435], [4.882, 3.314, 3.672], [8.434, 4.297, 9.404], [13.295, 5.345, 11.379], [11.985, 11.233, 5.922], [13.962, 12.743, 9.082], [2.038, 6.395, 4.668], [3.009, 1.85, 6.11], [8.989, 10.122, 1.382], [3.701, 11.227, 3.234], [6.62, 1.129, 6.224], [6.123, 5.955, 12.632], [3.45, 0.289, 9.01], [12.391, 12.897, 13.308], [0.411, 10.588, 6.434], [9.315, 9.217, 5.03], [13.425, 1.175, 8.907], [7.136, 12.7, 7.237], [12.78, 1.306, 1.821], [3.001, 4.857, 12.419], [11.891, 11.224, 9.413], [9.909, 12.354, 2.325], [2.775, 3.691, 1.752], [11.983, 7.254, 12.181], [12.235, 4.413, 9.384], [0.155, 10.664, 2.327], [12.038, 11.716, 3.474], [6.816, 1.585, 10.532], [4.098, 11.133, 13.778]], "Sb": [[7.006, 7.81, 7.761], [1.598, 8.889, 12.473], [2.699, 0.189, 1.119], [10.277, 3.356, 5.886], [9.408, 7.031, 11.449], [4.023, 5.384, 8.883], [7.497, 6.302, 3.393], [11.229, 2.068, 10.192], [3.1, 9.763, 10.16], [5.113, 8.888, 5.807], [7.128, 10.762, 4.786], [8.481, 2.279, 2.222], [6.207, 2.123, 0.395], [7.52, 3.576, 4.611], [1.495, 11.801, 13.262], [13.093, 9.43, 11.171], [0.471, 4.206, 7.817], [10.102, 5.961, 1.085], [6.082, 10.152, 12.117], [13.052, 3.856, 13.561]], "Se": [[7.914, 13.312, 9.599], [10.562, 8.946, 3.058], [6.773, 9.786, 2.379], [10.643, 0.091, 0.763], [6.955, 4.623, 0.705], [9.062, 2.331, 7.939], [1.604, 6.005, 10.821], [1.82, 12.563, 10.712], [10.823, 13.122, 7.032], [11.696, 3.413, 2.819], [13.639, 5.651, 5.308], [4.763, 0.226, 11.294], [10.886, 9.326, 6.797], [8.713, 13.991, 3.84], [4.929, 12.834, 1.356], [2.589, 7.172, 7.164], [6.531, 5.219, 7.732], [3.517, 4.291, 5.543], [13.361, 7.952, 8.978], [1.232, 9.635, 4.384], [10.397, 5.804, 8.661], [13.4, 2.115, 6.673], [12.349, 7.198, 0.552], [8.005, 1.45, 12.68], [9.209, 9.509, 10.407], [1.917, 2.997, 13.381], [10.372, 4.34, 13.037], [1.307, 12.723, 7.06], [4.911, 3.978, 11.26], [3.942, 6.456, 13.86], [8.676, 6.973, 5.686], [10.963, 12.862, 11.136], [4.87, 7.665, 9.936], [4.731, 0.903, 4.432], [1.299, 2.447, 9.725], [4.967, 2.05, 7.89], [12.687, 0.099, 4.065], [8.503, 7.698, 13.864], [4.827, 12.098, 8.106], [1.584, 12.721, 3.005], [3.268, 9.569, 1.432], [5.052, 7.033, 4.012], [1.18, 5.66, 2.026], [12.875, 1.615, 12.259], [11.469, 10.484, 13.712], [7.762, 11.875, 13.194], [1.32, 2.278, 3.252]]}}, "run_times": ["melt and quench on a learned NEP in LAMMPS, and an anneal on PET-MAD-S 1.6, 6 runs (100 atoms): 864 to 956 s each on 4 vCPUs (Intel Xeon).", "r²SCAN+rVV10 relaxation in VASP, 6 runs (100 atoms): 684 to 1,559 s each on 16 vCPUs (AMD EPYC).", "r²SCAN response to a field in VASP, 4 runs (100 atoms): 1,944 to 3,808 s each on 16 vCPUs (AMD EPYC).", "r²SCAN+rVV10 force constants in VASP, 4 runs (100 atoms): 450 to 695 s each on 16 vCPUs (AMD EPYC, Intel Xeon).", "r²SCAN+rVV10 elastic constants in VASP, 6 runs (100 atoms): 667 to 1,242 s each on 16 vCPUs (AMD EPYC, Intel Xeon).", "HSE06 levels in VASP, 4 runs (100 atoms): 142 to 264 s each on 16 vCPUs (AMD EPYC, Intel Xeon).", "r²SCAN optical spectrum in VASP, 4 runs (100 atoms): 321 to 595 s each on 16 vCPUs (AMD EPYC, Intel Xeon)."]}